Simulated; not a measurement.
{"formula": "Rh3Ga5", "space_group": "P-1", "property": "Seebeck coefficient against doping and temperature", "of": {"carriers": "holes"}, "method": {"name": "Boltzmann equation at a constant relaxation time, on r²SCAN's bands with spin–orbit coupling", "program": "The DFT code and BoltzTraP2 26.3.1", "known_error": "In our tests on six undoped semimetals at 300 K, it had the wrong sign in four, and missed the measured coefficients by 9 to 177 μV/K. In later tests with the DFT code on ScAs and WSi₂, whose bands overlap by over 1 eV, it had the right signs, and missed their small coefficients by up to 7 μV/K. Our only test on a doped crystal whose bands overlap by over 0.1 eV in r²SCAN was Cu₃SbSe₄, which is really a semiconductor, and there it missed measured coefficients by up to 340 μV/K."}, "notes": ["BoltzTraP2 interpolated the bands from 622 k-points that symmetry leaves distinct, and misses further points near the edges by about 20 meV.", "Each mass is that of one parabolic band with as many holes and the same conductivity or Seebeck coefficient. Those are of the holes alone, and count the undoped crystal's own among them.", "The values without an axis are for grains of all orientations side by side. In so low a symmetry the axes are the conductivity's principal ones, which are found anew at each doping and temperature.", "While one sign of carrier conducts, the coefficient depends on how the relaxation time changes with energy, and not on its length. The second set of values has scattering in proportion to the density of states, which in doped crystals missed measurements by more, nearly always falling short, and sometimes had the wrong sign. Among undoped semimetals it had the measured sign in CoSi, NbP, NbAs, TaAs and ScAs, but on r²SCAN's bands not in Fe₂VAl.", "Doping only moves the Fermi level in the static crystal's bands, which is crude at 10²¹ per cm³. Phonon drag and polarons are left out, and whether the crystal can be so doped or so heated isn't calculated."], "caution": "Some of these results are doubtful; see the notes after them.", "structure": {"cell": {"a": 4.967, "b": 6.655, "c": 7.898, "alpha": 100.95, "beta": 104.69, "gamma": 101.42}, "sites": [["Rh", "2i", 0.0452, 0.3042, 0.4224], ["Rh", "2i", 0.1355, 0.3271, 0.0499], ["Rh", "2i", 0.3486, 0.0136, 0.2244], ["Ga", "2i", 0.0503, 0.6402, 0.2727], ["Ga", "2i", 0.1809, 0.9737, 0.8726], ["Ga", "2i", 0.273, 0.0392, 0.5355], ["Ga", "2i", 0.4149, 0.6781, 0.0478], ["Ga", "2i", 0.4595, 0.5948, 0.6524]], "relaxed_in": "r²SCAN", "starting_structure": "a calculated one from the Materials Project"}, "values": {"seebeck_coefficient_microvolt_per_K": null}, "ground_state": {"method": "r²SCAN", "program": "dft", "energy_above_hull_meV_per_atom": 0, "magnetic_order": "none"}, "notes_on_the_results": {"notes": ["The interpolation misses further points near the edges by about 20 meV, which is more than our check allows. So the figures are only a guide, and aren't counted as this crystal's values.", "The undoped crystal's own electrons and holes change the coefficient by 10 μV/K or more up to 10²¹ per cm³ at 300 K, up to 10²¹ at 600 K and up to 10²¹ at 900 K, and the second set's often at heavier doping and lower temperature too. Those values, of which some even have their sign reversed, hang on the overlap, and on giving electrons and holes the same relaxation time.", "The bands have an overlap of 0.52 eV, against an overlap of 0.53 eV without spin–orbit coupling. A narrow gap or an overlap can change much with the method, and these results with it.", "Within 0.3 eV of their top, the valence bands have maxima at the zone-boundary point k = (0.5, −0.5, 0) (one valley) and at a point near k = (0.21, 0, 0.04) (2 valleys, 0.23 eV lower). Here k is in the reciprocal axes of the conventional cell. Valleys with a barrier of under 15 meV between them count as one.", "If the real crystal has a gap, even HSE06 may leave it too narrow or closed, since the structure was relaxed without one, which can move the bonds that set it.", "The undoped values hang on the overlap, and the coefficient above all on the assumption that electrons and holes have the same relaxation time. At 300, 600 and 900 K the two sets disagree even in its sign, so the bands alone don't settle it.", "The highest power factor is sought among the dopings of 10¹⁷ to 10²¹ per cm³ that give the coefficient the carriers' own sign, and leave the Fermi level within 0.5 eV of the overlap. At 300, 600 and 900 K it is still rising at one of those limits. At 300, 600 and 900 K its coefficient is under 100 μV/K in size, so the carriers' own conduction of heat would leave a poor thermoelectric.", "The remaining notes are on the crystal's structure and ground state.", "Learned potentials relaxed some other structures of this formula and put them higher, and DFT didn't calculate them, so one may still be lower."]}, "run_times": {"this_property": ["r²SCAN+SOC single point with band energies, 5 runs (16 atoms, 264 k-points): from 95 s (bands at 86 k-points) to 2.2 min (bands at 152 k-points) on 16 vCPUs (AMD EPYC), summing to 9.7 min.", "BoltzTraP2, band interpolation and Boltzmann transport (16 atoms, 10 bands, 622 irreducible k-points): 8 s on 4 vCPUs (Intel Xeon).", "BoltzTraP2, band interpolation and search for valleys (16 atoms, 10 bands, 622 irreducible k-points): 5 s on 4 vCPUs (Intel Xeon).", "Together these used 2.6 vCPU-hours."]}}